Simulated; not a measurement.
{"formula": "LiH", "space_group": "Fm-3m", "property": "infrared spectrum", "method": {"name": "r²SCAN, from the harmonic vibrations at Γ and the Born charges", "program": "dft", "known_error": "In our tests of r²SCAN on 200 measured infrared and Raman lines of 41 crystals, half of the frequencies were within 1.6% and nine in ten within 7%, soft ones worst, but no intensity was compared with a measurement."}, "notes": ["By symmetry, the optical modes are T1u, seen in infrared spectra alone.", "The lines are at their harmonic, transverse frequencies. Stability away from Γ wasn't calculated. Intensities are areas, averaged over directions and for a mole of the formula as it's written. A relative one has the largest as 100. Only the main shares of the kinetic energy are given.", "The remaining notes are on the crystal's structure and ground state.", "The gap in r²SCAN is typically 20 to 30% too narrow, by our tests."], "caution": "The crystal's structure or ground state is in some doubt; see the notes after the results.", "values": {"infrared_active_lines": 1, "strongest_line_cm-1": 606, "its_intensity_km_per_mol": 3332, "total_intensity_km_per_mol": 3332, "highest_polar_longitudinal_frequency_cm-1": 1125, "lines": [{"frequency_cm-1": 606, "symmetry": "T1u", "relative_intensity": 100, "raman_active": false, "kinetic_energy": "H 87%"}]}, "measured": ["The measured highest zone-centre phonon that isn't an LO mode is 592 cm⁻¹ (quoted by Plekhanov, Physics-Uspekhi, 2003).", "A measured frequency includes anharmonicity, which a harmonic one leaves out, and a mode that the measurement doesn't see can lie higher.", "Measured: zone-centre LO phonon 140 meV.", "Measured: zone-centre LO phonon 1114 cm⁻¹.", "Measured: zone-centre LO phonon 1120 cm⁻¹ (NaCl type, infrared reflectivity oscillator fit)."], "structure": {"cell": {"a": 4.005}, "sites": [["Li", "4a", 0, 0, 0], ["H", "4b", 0.5, 0.5, 0.5]], "relaxed_in": "r²SCAN", "starting_structure": "a measured one, of the deuterated compound, from the Crystallography Open Database"}, "ground_state": {"method": "r²SCAN", "program": "dft", "energy_above_hull_meV_per_atom": 0, "magnetic_order": "none"}, "notes_on_the_results": {"notes": ["The measured lines, matched by symmetry and order, are as quoted by Abou Haibeh and Huberman (arXiv:2311.05107).", "The Born charges, as means over directions and each element's atoms, are 1.00 for Li and −1.00 for H. A flat surface's strongest phonon polariton, at which the permittivity is −1, lies at 1040 cm⁻¹.", "The remaining notes are on the crystal's structure and ground state.", "Its volume ends 5% smaller than in the measured structure from which it began, which is beyond the usual error."]}, "run_times": {"this_property": ["r²SCAN DFPT Γ-point phonons, permittivity and Born charges with their ground state (2 atoms, 8×8×8 k-mesh, 12×12×12 k-mesh for the density and further k-points of its own for the field's response): 8 s on 4 vCPUs (Intel Xeon)."]}}